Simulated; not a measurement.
{"formula": "Sc5Ag", "space_group": "P4/mmm", "property": "plasma frequency and Fermi velocity", "method": {"name": "r²SCAN", "program": "The DFT code and BoltzTraP2 26.3.1", "known_error": "In our tests on 28 metals, its plasma frequencies missed the measured ones by 13% in the median and were mostly too high, most of all in the magnets Fe and FeSn, at 1.7 and 2.6 times the measured."}, "notes": ["BoltzTraP2 interpolated the bands from 945 irreducible k-points. The sums over the Fermi surface are at 300 K, without spin–orbit coupling. The plasma frequency is Drude's, unscreened. All electrons are taken to have one mean free path λ, which isn't calculated. Correlations that make electrons heavier are left out.", "These are the figures of the magnetic order that is given, and can change much with that order.", "The remaining notes are on the crystal's structure and ground state.", "r²SCAN can give a metal moments that are too large, or that the real one lacks, and can choose the wrong order."], "caution": "The crystal's structure or ground state is in some doubt; see the notes after the results.", "structure": {"cell": {"a": 3.427, "c": 11.932}, "sites": [["Sc", "1a", 0, 0, 0], ["Sc", "2g", 0, 0, 0.3566], ["Sc", "2h", 0.5, 0.5, 0.1807], ["Ag", "1d", 0.5, 0.5, 0.5]], "relaxed_in": "r²SCAN", "starting_structure": "a calculated one from the Alexandria database"}, "values": {"plasma_frequency_eV": 2.91, "rms_fermi_velocity_1e5_m_per_s": 3.0, "resistivity_times_mean_free_path_1e-16_ohm_m2": 18.6, "lowest_plasma_frequency_eV": 1.73, "highest_plasma_frequency_eV": 3.35, "resistivity_times_mean_free_path_along_best_axis_1e-16_ohm_m2": 14.5, "resistivity_times_mean_free_path_along_worst_axis_1e-16_ohm_m2": 42.0, "spin_polarisation_of_current_percent": -4}, "ground_state": {"method": "r²SCAN", "program": "dft", "energy_above_hull_meV_per_atom": 50, "magnetic_order": "ferrimagnetic", "kind_of_order_is_decided_in_this_method": false}, "notes_on_the_results": {"notes": ["The plasma frequency is 3.35 eV in the ab plane and 1.73 along c, with a root mean square of 2.91.", "The resistivity times λ is 14.5 × 10⁻¹⁶ Ω m² in the ab plane and 42.0 along c, with a harmonic mean of 18.6.", "The mean plasma frequency is 2.01 eV for the majority spin and 2.10 eV for the minority spin, which add in squares. In these sums the two spins have 0.37 and 0.47 states per eV and atom, with root-mean-square velocities of 3.13 and 2.89 × 10⁵ m/s. With one relaxation time, the current's spin polarisation is 4%, in favour of the minority spin.", "The remaining notes are on the crystal's structure and ground state.", "The magnetic order is undecided, since the lowest states are too close to rank with confidence."]}, "run_times": {"this_property": ["r²SCAN single point with band energies, 7 runs (6 atoms, 676 k-points, spin-polarised): from 13 s (bands at 156 k-points) to 27 s (bands at 945 k-points) on 16 vCPUs (AMD EPYC), summing to 2.2 min.", "BoltzTraP2, band interpolation and Boltzmann transport, 4 runs (6 atoms, 12 bands): from 4 s (70 irreducible k-points) to 11 s (945 irreducible k-points) on 4 vCPUs (AMD EPYC), summing to 27 s.", "Together these used 37 vCPU-minutes."]}}